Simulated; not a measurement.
{"formula": "Cu2Sn3", "space_group": "R-3c", "property": "Bader charges", "method": {"name": "r²SCAN, with Bader's analysis of the density", "program": "our DFT code", "known_error": "In our tests on over 100 crystals, our DFT code's and VASP's mean charges of an element differed by 0.01 e in the median, and by about 0.3 e at most, in perchlorates, where our DFT code's match a calculation with all the electrons."}, "notes": ["A Bader charge is not an oxidation state: in a salt it's usually smaller, and in an alloy it also counts how the atoms share the space.", "Our own script averages the atoms' charges, and gives any maximum of the density on a bond between two like atoms of a non-metal or metalloid to those atoms.", "Electrons between the atoms, as in an electride, count as an atom's unless the density has a maximum there.", "The values leave out spin–orbit coupling.", "The remaining notes are on the crystal's structure and ground state.", "r²SCAN puts grey tin, the reference for Sn, about 0.1 eV per atom too far below white tin, the metal (against the real difference in Mehl et al., arXiv:2010.07168). So a metal's formation energy can be about 0.1 eV too high for each Sn atom, as our fit to measured intermetallics also finds, with a wide scatter. That changes its energy above the hull only where elemental Sn is a competing phase."], "structure": {"cell": {"a": 6.84, "c": 15.57}, "sites": [["Cu", "12c", 0, 0, 0.1698], ["Sn", "18e", 0.3508, 0, 0.25]], "relaxed_in": "r²SCAN", "starting_structure": "a calculated one from the Alexandria database"}, "values": {"mean_charges_e": {"Cu": -0.36, "Sn": 0.24}, "mean_basin_volumes_Å3": {"Cu": 15.4, "Sn": 24.8}}, "ground_state": {"method": "r²SCAN", "program": "our DFT code", "energy_above_hull_meV_per_atom": 105, "magnetic_order": "none"}, "notes_on_the_results": {"notes": ["The remaining notes are on the crystal's structure and ground state.", "Another structure of this formula, one from Alexandria in space group P6_3/mmc, lies 32 meV per atom below the crystal."]}, "run_times": {"this_property": ["Our DFT code, r²SCAN single point with Bader charges (10 atoms, 448 k-points): 45 s on 4 vCPUs (Intel Xeon)."]}}